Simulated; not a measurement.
{"formula": "PbPtBr6", "space_group": "C2/c", "property": "band gap", "method": {"name": "HSE06, without phonons or spin–orbit coupling, but for the values that name the coupling", "program": "dft", "known_error": "In our tests on nine compounds of Pd, Pt or Ir without moments, none an oxide, fluoride or chloride, HSE06 missed the measured gap by 0.3 eV on average, either way."}, "notes": ["The change that spin–orbit coupling makes to the gap is from HSE06 made self-consistent with it.", "In our tests on five halides of Tl or Pb, HSE06's gap with the coupling was 0.4 to 1.0 eV narrower than the measured one.", "Coordinates of k are in the reciprocal axes of the conventional cell."], "caution": "The crystal's structure or ground state is in some doubt; see the notes after the results.", "values": {"band_gap_eV": 2.53, "gap_type": "direct", "valence_top_at": "zone-boundary point k = (1, 0, 0)", "conduction_bottom_at": "zone-boundary point k = (1, 0, 0)", "least_direct_gap_eV": 2.53, "band_gap_with_spin_orbit_eV": 2.41, "gap_type_with_spin_orbit": "indirect, but nearly direct", "least_direct_gap_with_spin_orbit_eV": 2.43}, "structure": {"cell": {"a": 9.755, "b": 9.162, "c": 10.608, "beta": 88.06}, "sites": [["Pb", "4e", 0, 0.0713, 0.25], ["Pt", "4c", 0.25, 0.25, 0], ["Br", "8f", 0.0109, 0.3162, 0.0642], ["Br", "8f", 0.1988, 0.2798, 0.7738], ["Br", "8f", 0.1866, 0.0115, 0.4974]], "relaxed_in": "r²SCAN+rVV10", "starting_structure": "a calculated one from the Alexandria database"}, "ground_state": {"method": "r²SCAN+rVV10", "program": "dft", "energy_above_hull_meV_per_atom": 7, "band_gap_eV": 1.75, "band_gap_with_spin_orbit_eV": 1.61, "magnetic_order": "none"}, "notes_on_the_results": {"notes": ["The conduction bands are as low at Γ, to within 0.01 eV.", "The remaining notes are on the crystal's structure and ground state.", "The crystal's relaxation moved far from the starting structure.", "The crystal lies 7 meV per atom above another structure of this formula, one from our own calculations in space group P4_2/m."]}, "run_times": {"this_property": ["HSE06 single point with band energies (16 atoms, 30 k-points, bands at 6 k-points): 21 s on 32 vCPUs (AMD EPYC).", "HSE06 single point with band energies (16 atoms, 8 k-points, bands at 1 k-point): 11 s on 16 vCPUs (Intel Xeon).", "HSE06+SOC single point with band energies (16 atoms, 8 k-points, bands at 1 k-point): 62 s on 32 vCPUs (Intel Xeon).", "Together these used 47 vCPU-minutes."]}}